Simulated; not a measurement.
{"formula": "Rb3Bi", "space_group": "Fm-3m", "property": "refractive index and optical absorption", "method": {"name": "r²SCAN with spin–orbit coupling, by independent particles, with the shift that would give HSE06's gap without the coupling, and without excitons, local fields or phonons", "program": "dft", "known_error": "In our tests it missed 15 measured gaps of compounds of Tl, Pb or Bi by 0.4 eV on average, mostly too low, and eight refractive indices were 4% too high."}, "notes": ["Each transition is smeared by 0.1 eV, which limits how well an onset is placed.", "The remaining notes are on the crystal's structure and ground state.", "The ground state's two gaps alone don't show whether spin–orbit coupling has inverted the bands.", "Without spin–orbit coupling, the gap in r²SCAN+rVV10 of a compound of Pb, Bi or Po can be far wider than the real one, as it is in PbTe and Bi₂Te₃.", "With spin–orbit coupling a gap in r²SCAN+rVV10 is usually too narrow, unless the bands are inverted, so it needn't be nearer the real one than the gap without."], "caution": "Some of these results are doubtful; see the notes after them.", "structure": {"cell": {"a": 8.893}, "sites": [["Rb", "4a", 0, 0, 0], ["Rb", "8c", 0.25, 0.25, 0.25], ["Bi", "4b", 0.5, 0.5, 0.5]], "relaxed_in": "r²SCAN+rVV10", "starting_structure": "a calculated one from the Materials Project"}, "values": {"refractive_index_at_long_wavelengths": 2.94, "electronic_permittivity": 8.63, "refractive_index_at_589_nm": 3.28, "abbe_number": null, "onset_of_direct_absorption_at_1_per_μm_eV": 0.49, "onset_above_band_gap_eV": 0.23, "onset_of_direct_absorption_at_10_per_μm_eV": 1.66, "direct_absorption_at_589_nm_per_μm": 27, "efficiency_of_an_ideal_solar_cell_0.5_μm_thick_by_direct_absorption_percent": 3.2}, "ground_state": {"method": "r²SCAN+rVV10", "program": "dft", "energy_above_hull_meV_per_atom": 0, "magnetic_order": "none"}, "notes_on_the_results": {"notes": ["Every transition is moved down by 0.01 eV, which without the coupling would make the least direct gap 0.78 eV, as in HSE06. The coupling narrows r²SCAN's least direct gap by 0.39 eV, to 0.41 eV, which the shift makes 0.40 eV. It narrows r²SCAN's band gap by 0.38 eV, and the same change turns the 0.64 eV in HSE06 into 0.26 eV.", "Up to 7 eV, the mean ε₂, smoothed by 0.1 eV, has a peak of 10 at 2.4 eV.", "Light of 589 nm lies above the direct gap, so the index there is the real part of a complex one, which we haven't tested and which can change fast with the wavelength. The index doesn't rise from 656 nm to 486, where it is 3.35 and 2.68, so it has no Abbe number.", "Sunlight (AM1.5G) offers 69.0 mA/cm² above the band gap of 0.26 eV, of which a film 500 nm thick on a mirror, with no reflection at its front, absorbs 64.4 by direct transitions. With only the radiative loss of a perfect absorber with that gap, a film's efficiency would be 3.2%.", "Without the coupling, by the same functional and shift, absorption would reach 1 per μm at 0.83 eV, which is 0.19 eV above its band gap of 0.64 eV; at 589 nm the absorption would be 17 per μm and the index 3.48; a film's efficiency would be 18.0%."]}, "run_times": {"this_property": ["r²SCAN single point, 2 runs (4 atoms): 5 s (4×4×4 k-mesh) and 6 s (6×6×6 k-mesh) on 4 vCPUs (AMD EPYC).", "r²SCAN single point with band energies, 2 runs (4 atoms, 5×5×5 k-mesh): 5 s (bands at 11 k-points) and 7 s (bands at 47 k-points) on 4 vCPUs (AMD EPYC).", "HSE06 single point with band energies (4 atoms, 5×5×5 k-mesh, bands at 3 k-points): 17 s on 16 vCPUs (AMD EPYC).", "r²SCAN+SOC single point with band energies (4 atoms, 5×5×5 k-mesh, with a search for the band edges over many further k-points): 4 s on 16 vCPUs (AMD EPYC).", "r²SCAN+SOC ground state and band symmetries (4 atoms, 4×4×4 k-mesh): 8 s on 16 vCPUs (AMD EPYC).", "r²SCAN+SOC single point with independent-particle optics (4 atoms, 6×6×6 k-mesh, 30×30×30 k-mesh for the optics, 102 bands): 2.4 min on 16 vCPUs (AMD EPYC).", "r²SCAN single point with independent-particle optics (4 atoms, 6×6×6 k-mesh, 30×30×30 k-mesh for the optics, 51 bands): 27 s on 16 vCPUs (AMD EPYC).", "r²SCAN single point with independent-particle optics (4 atoms, 6×6×6 k-mesh, 51 bands, k·p interpolation between the k-points): 17 s on 4 vCPUs (AMD EPYC).", "Together these used 55 vCPU-minutes."]}}